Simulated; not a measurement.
{"material": "amorphous SiO₂/largely crystalline HfO₂ with an oxide layer of 75% Zr and 25% Sr", "family": "dipole layers between amorphous silica and largely crystalline hafnia", "design": {"dopant": "Sr", "codopant": "Zr", "share": 75}, "added_cations_1e14_per_cm2": {"Sr": 1.81, "Zr": 5.44}, "method": "Learned potentials made this structure. NEP89 quenched the two films, and PET-MAD relaxed them, and then, with every mass set to 25 u, melted the middle of the stack at 5000 K, held it at 3200 K for 4.5 ps, cooled it to 1400 K in 9 ps and then to 100 K, and relaxed it. r²SCAN at 500 eV (PAW, Γ point, dipole correction) then relaxed it for up to 12 steps, towards 0.12 eV/Å. Atoms tagged 0 stayed where the potentials put them, and those tagged 2 moved as one body. The undoped stacks' and crystalline oxides' values were calculated beforehand in the DFT code, with the same PAW files. A threshold shift is the vacuum step of a blank, which is the same stack with a layer of HfO₂, less this stack's.", "check_against_measurements": "This method missed its check: for six elements, differences between mean shifts were 0.32 V off, where 0.25 was allowed and predicting no change gives 0.44. That supports a large change's direction, and not its size. The other quantities are unchecked. Measured with Sr alone, in other stacks: the most negative of five caps of unknown dose (Kirsch et al., Applied Physics Letters, 2008), whose shifts were 0.25 to 0.6 V in size (Sivasubramani et al., VLSI Symposium 2007). No measured shift was compared for Zr.", "limits": "There is no silicon channel, gate metal or fixed charge, and the layer was put at the interface by hand. The potentials have no explicit long-range electrostatics. PET-MAD's energies favour large dipoles more than r²SCAN's do, so it probably exaggerates differences between layers. The slab's free faces can set its gap. The melt's height is fixed by an assumed volume for each oxide, which the added thickness mostly repeats.", "note": "This is one small glass. Its step scatters from glass to glass by 0.6 to 1.2 V, depending on the layer, so only the mean of many is a prediction. A state's shares are as the DFT code divides it among the atoms, and another division would give other shares.", "zero_of_the_shifts": "The blank only adds HfO₂ to HfO₂, which should shift nothing, yet its vacuum step lies 0.26 ± 0.05 V from that of the stack with no layer, for an unknown cause. So the zero of these shifts is unsure by about that much, and those from the blank were mostly more negative than the measured ones.", "threshold_shift_of_all_cells_V": {"mean": -0.429, "standard_error": 0.064, "cells": 127, "mean_from_the_stack_with_no_layer": -0.161}, "r2SCAN": {"vacuum_step_hafnia_less_silica_eV": -0.832, "slab_gap_eV": 4.016, "highest_filled_state_shares": {"O": 0.94, "Si": 0.0, "Hf": 0.06, "Zr": 0.0, "Sr": 0.0}, "lowest_empty_state_shares": {"O": 0.37, "Si": 0.01, "Hf": 0.2, "Zr": 0.42, "Sr": 0.0}, "threshold_shift_V": -1.112, "largest_force_left_eV_per_angstrom": 0.069, "dopants": {"Sr": {"effective_coordination_number": 5.82, "oxygen_bond_angstrom": 2.606, "share_of_its_oxygens_on_Si": 0.86, "share_of_its_oxygens_on_Hf": 0.29}, "Zr": {"effective_coordination_number": 4.66, "oxygen_bond_angstrom": 2.043, "share_of_its_oxygens_on_Si": 0.42, "share_of_its_oxygens_on_Hf": 0.5}}, "Si_O_Si_bridges": 38, "oxygens_on_one_Si": 19, "O_O_bonds": 0}, "structure_from_the_learned_potentials": {"cell_angstrom": [10.5, 10.5, 29.0], "elements": "O O O O O Si Si O Si Si Si Si O O O O O O Si O O O Si O Si Si O Si Si O O O O O O Si O O O O Si O O O O Si Si Si O O O Si Si Si O O O O O O O Si O O O Si O O Si Si O O Hf Hf O Hf Hf O Hf O O O O O Hf O O O O Hf O O Hf Hf Hf Hf Hf O Hf O O Hf Hf O O O O O O O O Hf O O Hf O Hf O O O O O Hf O O Hf O O O O O Hf O O O O Hf O Hf O O O Hf O O O O O O O Zr O O Sr O Sr O Zr O O Zr O Zr O Zr Zr", "tags": "1110001010101101001111000100110001011100111010110101001111011100011100002121211222111211111221211111222121112222222222212111111221222111211212221111111111111111111111", "positions_angstrom": [[5.599, 0.007, 13.675], [10.325, 8.21, 8.524], [3.026, 10.172, 15.741], [3.056, 2.138, 5.135], [9.836, 2.84, 7.428], [6.588, 8.017, 8.385], [7.465, 6.333, 10.459], [6.633, 6.939, 7.181], [3.05, 8.274, 9.197], [5.746, 5.693, 6.693], [0.945, 3.097, 13.5], [9.728, 3.36, 5.874], [8.086, 7.22, 11.644], [0.742, 0.332, 11.69], [7.892, 8.933, 8.23], [4.753, 3.292, 12.894], [4.562, 0.267, 6.303], [6.863, 2.815, 7.368], [8.799, 1.684, 13.759], [8.752, 1.025, 12.244], [6.885, 4.974, 11.038], [6.322, 7.293, 9.788], [1.737, 2.535, 5.969], [1.404, 1.349, 7.045], [3.181, 6.99, 6.548], [10.154, 6.713, 9.229], [0.522, 5.616, 8.377], [4.098, 9.515, 7.169], [9.62, 7.396, 12.082], [5.09, 8.521, 15.331], [2.936, 9.624, 8.321], [5.341, 8.984, 8.058], [10.031, 4.957, 5.999], [9.2, 9.865, 10.269], [1.696, 6.51, 6.147], [9.706, 10.341, 11.712], [2.911, 8.333, 10.707], [2.544, 7.293, 13.279], [3.284, 7.019, 8.183], [5.412, 4.876, 8.054], [5.982, 1.222, 14.721], [0.609, 1.75, 9.517], [9.299, 0.488, 14.681], [1.871, 3.975, 6.738], [6.29, 0.671, 16.236], [6.883, 3.196, 5.773], [1.46, 1.647, 10.916], [9.478, 5.938, 16.996], [3.531, 8.483, 6.046], [2.073, 7.058, 20.146], [0.426, 2.668, 5.013], [4.03, 6.791, 12.859], [5.512, 3.273, 8.168], [0.095, 1.511, 8.001], [8.616, 6.173, 9.293], [7.244, 2.082, 14.149], [2.982, 1.295, 10.949], [1.747, 4.503, 13.894], [6.562, 4.777, 5.644], [4.992, 8.158, 12.751], [9.947, 6.535, 13.37], [9.29, 9.484, 8.716], [9.449, 0.382, 7.903], [4.343, 6.039, 5.968], [8.344, 2.953, 5.166], [5.839, 8.893, 13.945], [5.377, 2.9, 9.703], [4.647, 5.928, 14.118], [0.892, 5.282, 6.839], [4.426, 1.811, 5.926], [4.299, 2.592, 7.349], [5.72, 2.302, 5.078], [7.435, 1.716, 23.557], [3.711, 1.038, 19.948], [2.182, 0.572, 23.976], [0.141, 7.471, 19.882], [3.934, 1.723, 23.556], [0.069, 6.048, 18.275], [1.107, 6.463, 14.445], [2.179, 5.826, 23.984], [0.431, 2.976, 21.978], [9.182, 8.266, 23.926], [4.163, 3.13, 18.836], [9.362, 9.211, 20.24], [3.994, 4.884, 19.802], [5.686, 0.572, 23.98], [8.869, 9.752, 17.021], [7.616, 0.09, 19.14], [3.504, 8.628, 17.887], [7.418, 1.877, 20.056], [1.901, 1.707, 20.02], [0.429, 5.501, 22.169], [3.929, 6.976, 23.554], [3.766, 8.045, 19.832], [9.182, 9.634, 22.447], [4.992, 9.664, 16.968], [7.208, 8.663, 19.616], [6.34, 8.465, 17.814], [7.576, 5.142, 19.504], [8.434, 6.934, 19.705], [9.179, 5.824, 23.987], [0.431, 1.719, 23.557], [5.683, 9.637, 22.451], [5.598, 1.447, 20.433], [5.681, 5.828, 23.983], [2.694, 9.77, 20.304], [5.48, 4.242, 16.144], [0.928, 3.254, 17.875], [7.434, 0.251, 22.159], [5.681, 3.014, 23.931], [9.182, 3.011, 23.939], [2.181, 9.64, 22.448], [2.178, 8.267, 23.92], [0.431, 8.227, 21.967], [7.432, 6.973, 23.556], [0.431, 0.254, 22.161], [9.181, 4.383, 22.464], [7.441, 2.974, 21.978], [5.678, 8.268, 23.926], [8.132, 5.196, 17.554], [3.932, 8.228, 21.968], [4.619, 2.026, 15.15], [0.548, 3.05, 19.805], [0.592, 8.689, 18.397], [7.029, 2.989, 18.45], [1.798, 8.835, 16.721], [4.072, 0.878, 17.846], [7.436, 8.223, 21.97], [3.931, 5.5, 22.171], [2.09, 4.384, 20.379], [3.935, 0.254, 22.164], [5.682, 4.388, 22.462], [2.183, 3.014, 23.931], [8.846, 7.203, 16.236], [9.117, 4.22, 20.309], [5.47, 9.332, 20.34], [0.43, 6.975, 23.553], [5.267, 6.652, 19.72], [1.75, 4.991, 17.273], [9.18, 0.567, 23.977], [1.693, 1.916, 14.367], [7.434, 5.5, 22.17], [2.179, 4.387, 22.46], [3.933, 2.976, 21.974], [3.369, 5.637, 18.137], [2.85, 3.57, 16.225], [0.024, 5.245, 15.93], [2.108, 6.811, 16.185], [0.062, 6.976, 10.793], [7.367, 8.515, 14.19], [5.381, 2.647, 17.353], [9.756, 8.961, 12.593], [5.923, 4.337, 20.406], [6.41, 6.518, 16.089], [0.949, 0.362, 17.173], [2.996, 10.01, 12.572], [0.562, 8.496, 15.102], [9.804, 10.429, 18.561], [9.823, 2.961, 13.808], [4.094, 5.848, 11.547], [4.087, 4.034, 14.636], [9.547, 1.664, 19.613], [2.278, 1.518, 16.273], [1.09, 2.923, 11.883], [5.096, 4.149, 11.224], [9.1, 9.05, 15.215]]}, "structure_after_r2SCAN": {"cell_angstrom": [10.5, 10.5, 29.0], "elements": "O O O O O Si Si O Si Si Si Si O O O O O O Si O O O Si O Si Si O Si Si O O O O O O Si O O O O Si O O O O Si Si Si O O O Si Si Si O O O O O O O Si O O O Si O O Si Si O O Hf Hf O Hf Hf O Hf O O O O O Hf O O O O Hf O O Hf Hf Hf Hf Hf O Hf O O Hf Hf O O O O O O O O Hf O O Hf O Hf O O O O O Hf O O Hf O O O O O Hf O O O O Hf O Hf O O O Hf O O O O O O O Zr O O Sr O Sr O Zr O O Zr O Zr O Zr Zr", "tags": "1110001010101101001111000100110001011100111010110101001111011100011100002121211222111211111221211111222121112222222222212111111221222111211212221111111111111111111111", "positions_angstrom": [[5.868, -0.373, 13.752], [10.337, 8.209, 8.52], [3.281, 9.754, 15.806], [3.056, 2.138, 5.135], [9.836, 2.84, 7.428], [6.588, 8.017, 8.385], [7.503, 6.285, 10.45], [6.633, 6.939, 7.181], [3.095, 8.274, 9.205], [5.746, 5.693, 6.693], [1.156, 2.731, 13.6], [9.728, 3.36, 5.874], [8.198, 7.042, 11.686], [0.891, 0.07, 11.569], [7.892, 8.933, 8.23], [5.021, 2.966, 12.968], [4.562, 0.267, 6.303], [6.863, 2.815, 7.368], [9.026, 1.347, 13.928], [8.965, 0.816, 12.372], [6.94, 4.889, 10.957], [6.382, 7.301, 9.811], [1.737, 2.535, 5.969], [1.404, 1.349, 7.045], [3.181, 6.99, 6.548], [10.168, 6.71, 9.217], [0.522, 5.616, 8.377], [4.098, 9.515, 7.169], [9.748, 7.2, 12.1], [5.351, 8.115, 15.412], [2.936, 9.624, 8.321], [5.341, 8.984, 8.058], [10.031, 4.957, 5.999], [9.204, 9.785, 10.292], [1.696, 6.51, 6.147], [9.844, 10.137, 11.724], [3.049, 8.275, 10.72], [2.724, 6.962, 13.385], [3.284, 7.019, 8.183], [5.412, 4.876, 8.054], [6.226, 0.821, 14.824], [0.665, 1.681, 9.514], [9.498, 0.091, 14.782], [1.871, 3.975, 6.738], [6.535, 0.24, 16.324], [6.883, 3.196, 5.773], [1.547, 1.467, 10.896], [9.707, 5.498, 17.051], [3.531, 8.483, 6.046], [2.343, 6.544, 20.224], [0.426, 2.668, 5.013], [4.203, 6.461, 12.982], [5.512, 3.273, 8.168], [0.095, 1.511, 8.001], [8.633, 6.182, 9.258], [7.472, 1.739, 14.323], [3.088, 1.183, 10.928], [1.963, 4.131, 13.968], [6.562, 4.777, 5.644], [5.186, 7.802, 12.835], [10.161, 6.305, 13.341], [9.291, 9.476, 8.723], [9.449, 0.382, 7.903], [4.343, 6.039, 5.968], [8.344, 2.953, 5.166], [6.073, 8.504, 14.017], [5.406, 2.821, 9.68], [4.838, 5.549, 14.195], [0.892, 5.282, 6.839], [4.426, 1.811, 5.926], [4.299, 2.592, 7.349], [5.72, 2.302, 5.078], [7.719, 1.165, 23.644], [4.0, 0.502, 20.058], [2.466, 0.022, 24.064], [0.411, 6.984, 19.952], [4.218, 1.172, 23.644], [0.307, 5.601, 18.323], [1.279, 6.089, 14.499], [2.463, 5.275, 24.072], [0.715, 2.425, 22.065], [9.466, 7.715, 24.013], [4.454, 2.695, 18.869], [9.646, 8.691, 20.328], [4.262, 4.407, 19.868], [5.97, 0.022, 24.067], [9.125, 9.293, 17.094], [7.908, -0.426, 19.239], [3.761, 8.167, 17.948], [7.723, 1.352, 20.152], [2.216, 1.22, 20.066], [0.713, 4.951, 22.257], [4.213, 6.425, 23.641], [4.024, 7.538, 19.893], [9.466, 9.083, 22.535], [5.258, 9.21, 17.068], [7.473, 8.148, 19.702], [6.595, 8.003, 17.895], [7.85, 4.619, 19.584], [8.694, 6.429, 19.77], [9.463, 5.273, 24.074], [0.715, 1.168, 23.644], [5.967, 9.086, 22.538], [5.888, 0.972, 20.486], [5.965, 5.278, 24.071], [2.971, 9.251, 20.393], [5.716, 3.805, 16.257], [1.178, 2.826, 17.962], [7.718, -0.3, 22.246], [5.965, 2.464, 24.018], [9.466, 2.46, 24.027], [2.465, 9.089, 22.535], [2.462, 7.716, 24.007], [0.715, 7.677, 22.054], [7.716, 6.422, 23.644], [0.715, -0.296, 22.249], [9.465, 3.832, 22.552], [7.725, 2.423, 22.065], [5.962, 7.718, 24.013], [8.376, 4.739, 17.616], [4.216, 7.677, 22.055], [4.851, 1.608, 15.231], [0.841, 2.547, 19.886], [0.877, 8.222, 18.478], [7.344, 2.505, 18.557], [2.056, 8.402, 16.788], [4.368, 0.414, 17.948], [7.72, 7.672, 22.057], [4.215, 4.95, 22.258], [2.38, 3.865, 20.473], [4.219, -0.297, 22.251], [5.966, 3.838, 22.549], [2.467, 2.463, 24.019], [9.076, 6.767, 16.289], [9.398, 3.71, 20.392], [5.734, 8.832, 20.422], [0.714, 6.424, 23.641], [5.545, 6.168, 19.77], [1.989, 4.554, 17.324], [9.464, 0.017, 24.065], [1.955, 1.498, 14.358], [7.718, 4.949, 22.257], [2.463, 3.836, 22.548], [4.217, 2.425, 22.062], [3.6, 5.181, 18.214], [3.041, 3.144, 16.246], [0.241, 4.822, 15.968], [2.322, 6.383, 16.233], [0.146, 6.878, 10.761], [7.603, 8.115, 14.241], [5.7, 2.18, 17.461], [9.909, 8.758, 12.597], [6.189, 3.848, 20.494], [6.633, 6.087, 16.207], [1.213, -0.076, 17.237], [3.202, 9.886, 12.595], [0.79, 8.104, 15.177], [10.079, 9.932, 18.64], [10.063, 2.604, 14.037], [4.195, 5.573, 11.625], [4.35, 3.636, 14.739], [9.853, 1.152, 19.706], [2.53, 1.078, 16.319], [1.14, 2.637, 11.97], [5.24, 3.921, 11.314], [9.334, 8.637, 15.28]]}, "run_times": ["melt and quench of 2 cells with the learned potential PET-MAD, 64 runs (166 atoms): 2,000 to 5,212 s each on 4 vCPUs (AMD EPYC, Intel Xeon).", "r²SCAN relaxation, 128 runs (166 atoms): 101 to 847 s each on 16 vCPUs (AMD EPYC, Intel Xeon).", "HSE06 single point, 4 runs (166 atoms): 490 to 643 s each on 16 vCPUs (AMD EPYC)."]}